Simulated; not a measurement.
{"formula": "TlLaCdCl6", "space_group": "P-31c", "property": "electric field gradients and quadrupole couplings", "method": {"name": "r²SCAN+rVV10", "program": "dft", "known_error": "In our tests on 74 crystals, 83 quadrupole couplings of various elements lay typically 10% from the measured ones, and within 25% four times in five, though small ones can be far off."}, "notes": ["The gradients are for atoms at rest. Vzz is the tensor's principal value of largest size. A coupling is the size of eQVzz/h, for the isotope's tabulated quadrupole moment Q (Stone, IAEA, INDC(NDS)-0833, 2021).", "Spin–orbit coupling is left out, which can move the gradients at and beside Tl. In our tests it moved some heavy elements' by next to nothing, and Bi's in Bi₂Se₃ by over half.", "We haven't compared a gradient at Tl with measurement, so the known error doesn't cover it.", "The remaining notes are on the crystal's structure and ground state.", "Without spin–orbit coupling, the gap in r²SCAN+rVV10 of a halide of Tl or Pb is typically about 10% too narrow."], "caution": "Some of these results are doubtful; see the notes after them.", "values": {"sites": {"Tl": {"Vzz_1e21_V_per_m2": 0.75, "asymmetry": 0.0}, "La": {"Vzz_1e21_V_per_m2": 3.18, "asymmetry": 0.0, "isotope": "139La", "quadrupole_coupling_size_MHz": 15.9, "highest_NQR_line_MHz": 3.4}, "Cd": {"Vzz_1e21_V_per_m2": -0.45, "asymmetry": 0.0}, "Cl": {"Vzz_1e21_V_per_m2": 5.26, "asymmetry": 0.9, "Vzz_axis": "towards a neighbouring Cd", "isotope": "35Cl", "quadrupole_coupling_size_MHz": 10.4, "highest_NQR_line_MHz": 5.86}}}, "structure": {"cell": {"a": 7.087, "c": 13.112}, "sites": [["Tl", "2b", 0, 0, 0], ["La", "2c", "1/3", "2/3", 0.25], ["Cd", "2d", "2/3", "1/3", 0.25], ["Cl", "12i", 0.0174, 0.3803, 0.6326]], "relaxed_in": "r²SCAN+rVV10", "starting_structure": "a calculated one from the Alexandria database"}, "ground_state": {"method": "r²SCAN+rVV10", "program": "dft", "energy_above_hull_meV_per_atom": 98, "magnetic_order": "none"}, "notes_on_the_results": {"notes": ["By Löwdin's projections, Cl's p orbital along the axis of Vzz holds 1.82 electrons, and the two across it 1.85 each on average. These counts move charge from anions to cations, so they compare only between sites with like neighbours, and to about 0.03 electron. In our tests an imbalance of under 0.2 electron followed the gradient poorly.", "Where the asymmetry is near 1, Vzz's sign and axis say little."]}, "run_times": {"this_property": ["r²SCAN+rVV10 single point with electric field gradients (18 atoms, 75 k-points): 20 s on 16 vCPUs (Intel Xeon).", "r²SCAN+rVV10 single point (18 atoms, 75 k-points): 15 s on 16 vCPUs (Intel Xeon).", "Together these used 9.3 vCPU-minutes."]}}